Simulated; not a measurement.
{"material": "amorphous ZrO₂", "defect": "Gd in place of Zr", "method": "These results are calculated by density functional theory, in the hybrid HSE06 unless a key names another functional. The film is modelled by 6 periodic cells, with no surface, which were chosen from 12 for a low energy and a wide gap. First the learned potential PET-MAD-S 1.6 quenched them from the melt at about 70 K/ps, with springs to keep hot anions from pairing. r²SCAN then aged each by keeping whichever of over 100 local disturbances lowered it, and r²SCAN+rVV10 relaxed it to zero stress. Plain r²SCAN then relaxed its atoms once more. Each site is a random Zr atom of a cell. The film only relaxes about the defect, and isn't melted or annealed with it, so an impurity that was there during growth may be bonded otherwise. Our plane-wave PAW DFT code relaxed each charge at fixed volume and spin, first in r²SCAN (500 eV) from distorted starts and from the neighbouring charges' structures, and then in HSE06 (450 eV) from the best of those, at Γ. Spin–orbit coupling and zero-point motion are left out. Charged cells have Kumagai and Oba's correction, and vertical levels that of Gake et al., both in our own code, with the film's dielectric constants from perturbation theory in r²SCAN, at Γ in one to three of its cells.", "known_error": "In our tests, mostly on vacancies, H and main-group guests in oxides and nitrides, a site's thermodynamic level in HSE06 moved by 0.05 eV in VASP at the same structures (root mean square), by 0.2 in a cell four times as large, and by 0.2 with 60% more starts, which moved a mean of six sites by 0.1. Most hardly moved, and a few by 1 eV or more. Those starts moved HSE06's vertical levels by 0.4 eV, and formation energies in both HSE06 and r²SCAN by 0.2, apart from two sites in Si₃N₄. Where we compared them, HSE06's gaps of such cells lay from about 1.5 eV under measured ones (SiO₂ and AlN) to about 1 over (Nb₂O₅), so whether a level near an edge is in a real film's gap isn't settled.", "check_against_measurements": "In HSE06, eleven vertical levels in amorphous oxides were 0.9 eV from measured absorption, photoemission and detrapping energies (root mean square), which misses our bar of 0.6, though an absorption also has the attraction that these leave out. The error in a change was 1.2 eV, against 2.1 for predicting none. HSE06's thermodynamic levels in two silicate glasses failed against redox potentials in melts: under 80% of pairs were in order, and changes were worse than predicting none. A melt compensates each charge and these cells don't, and the errors follow the defect's charge, by about 1 eV for each unit.", "warnings": ["Where a relaxed state has an unpaired hole on the film's anions, its spin was only tried parallel to the 4f shell's."], "definitions": "A level is the Fermi level at which two relaxed charges are equal in energy, whatever barrier lies between them. A vertical level keeps the atoms of its first charge, and has no attraction between electron and hole. Each method's edges are its own highest filled and lowest empty levels of the same cell with nothing added. They can be tail states, and they and the film's own traps can lie on the miscoordinated atoms that a fast quench leaves. U is the level at which a charge gains an electron less that at which it loses one. It is given only at sites where every carrier is on or beside the defect, and the spin on the Gd changes in both steps with no bond between anions made or broken, so its mean needn't be the difference of the mean levels. A carrier counts as spread if under about half of it lies in a sphere of 15 atoms' volume. So small a cell can't hold a shallow, hydrogen-like state. A state with no unpaired electron is spin-restricted. Each method has its own state of each charge, which is the lowest that it found, except that one with a spread carrier has to be 0.7 eV lower to count, and one with a carrier trapped elsewhere 0.5 eV. Charges that weren't tried can be lower, as the film itself can trap further carriers. A bond is any contact within 0.45 Å of the covalent radii's sum that no third atom bridges at over 80°. Formation energies have the Fermi level at the method's own valence edge, and exchange atoms with hcp Gd and ω-Zr. They leave out what the glass itself gained, where undoing the defect shows a gain. If the Gd held all the change, its formal valence would be the charge plus 4.", "charges_tried": ["0", "−1"], "sites": 6, "levels": [{"charges": "0/−1", "above_valence_edge_in_hse06_ev": {"mean": 1.03, "standard_deviation": 0.2, "sites": 6}, "below_conduction_edge_in_hse06_ev": {"mean": 4.18, "standard_deviation": 0.15, "sites": 6}, "above_valence_edge_by_site_in_hse06_ev": [1.26, 1.22, 1.12, 0.75, 0.85, 0.98], "above_valence_edge_where_all_carriers_are_on_or_beside_the_defect_in_hse06_ev": {"mean": 1.02, "standard_deviation": 0.25, "sites": 4}, "above_valence_edge_in_r2scan_ev": {"mean": 0.34, "standard_deviation": 0.19, "sites": 6}, "notes_on_hse06": ["At 4 of the 6 sites the spin changes on the atoms beside the Gd, and hardly on the Gd itself.", "At 2 of the 6 sites a carrier lies mainly on the film's atoms beyond the defect's first neighbours at charge 0, in a trap that the film has anyway or that the defect made."]}], "vertical_levels": [{"from_charge": "0", "to_charge": "−1", "above_valence_edge_in_hse06_ev": {"mean": 2.61, "standard_deviation": 0.23, "sites": 4}, "below_conduction_edge_in_hse06_ev": {"mean": 2.61, "standard_deviation": 0.18, "sites": 4}, "above_valence_edge_by_site_in_hse06_ev": [2.64, 2.92, null, 2.47, 2.41, null], "notes_on_hse06": ["At 2 of the 6 sites there is no value, as a carrier lay away from the defect, the orbital nearest the gap wasn't the defect's, the changed state wasn't found on it, or a calculation failed. The mean leaves such sites out."]}, {"from_charge": "−1", "to_charge": "0", "above_valence_edge_in_hse06_ev": {"mean": 0.05, "standard_deviation": 0.03, "sites": 2}, "below_conduction_edge_in_hse06_ev": {"mean": 5.27, "standard_deviation": 0.08, "sites": 2}, "above_valence_edge_by_site_in_hse06_ev": [0.07, 0.03, null, null, null, null], "notes_on_hse06": ["At 4 of the 6 sites there is no value, as a carrier lay away from the defect, the orbital nearest the gap wasn't the defect's, the changed state wasn't found on it, or a calculation failed. The mean leaves such sites out."]}], "states_in_hse06": [{"charge": "0", "sites_by_where_its_carriers_lie": {"on or beside the defect": 4, "some trapped elsewhere in the film": 2}, "sites_where_it_is_the_lowest_of_the_charges_tried_somewhere_in_the_gap": 6, "sites_by_unpaired_electrons": {"8": 6}, "sites_by_element_with_most_spin": {"Gd": 6}, "the_guests_spin_and_bonds_are_of": "the 4 of these sites with no carrier elsewhere", "spin_on_the_added_Gd_where_the_state_has_unpaired_electrons": {"mean": 6.98, "standard_deviation": 0.01, "sites": 4}, "bonds_of_the_added_Gd": {"O": {"mean_number": 7.0, "mean_length_angstrom": 2.33}}, "formation_energy_in_r2scan_ev": {"mean": 2.83, "standard_deviation": 0.44, "sites": 6}}, {"charge": "−1", "sites_by_where_its_carriers_lie": {"on or beside the defect": 6}, "sites_where_it_is_the_lowest_of_the_charges_tried_somewhere_in_the_gap": 6, "sites_by_unpaired_electrons": {"7": 6}, "sites_by_element_with_most_spin": {"Gd": 6}, "spin_on_the_added_Gd_where_the_state_has_unpaired_electrons": {"mean": 6.97, "standard_deviation": 0.0, "sites": 6}, "bonds_of_the_added_Gd": {"O": {"mean_number": 7.2, "mean_length_angstrom": 2.35}}, "formation_energy_in_r2scan_ev": {"mean": 3.16, "standard_deviation": 0.35, "sites": 6}}], "film": {"cells": 6, "atoms_in_a_cell": {"O": 72, "Zr": 36}, "atoms_of_all_its_cells_by_number_of_bonds_in_r2scan": {"O": {"2": 12, "3": 262, "4": 156, "5": 2}, "Zr": {"5": 6, "6": 79, "7": 109, "8": 21, "9": 1}}, "density_in_r2scan_rvv10_g_per_cm3": 5.51, "static_dielectric_constant_in_r2scan": 21.55, "electronic_dielectric_constant_in_r2scan": 4.72, "gap_in_hse06_ev": 5.21, "gap_in_r2scan_ev": 4.05, "cells_found_to_trap_one_hole_stably_with_nothing_added_in_hse06": "6 of 6", "level_of_that_hole_above_valence_edge_in_hse06_ev": {"mean": 0.97, "standard_deviation": 0.06, "sites": 6}, "cells_found_to_trap_one_electron_stably_with_nothing_added_in_hse06": "6 of 6", "level_of_that_electron_above_valence_edge_in_hse06_ev": {"mean": 4.61, "standard_deviation": 0.12, "sites": 6}}, "run_times": ["a batch of r²SCAN relaxations in our DFT code, 51 runs (108 atoms): 10 to 499 s each on 16 vCPUs (AMD EPYC, Intel Xeon).", "a batch of HSE06 relaxations in our DFT code, 25 runs (108 atoms): 35 to 974 s each on 16 vCPUs (AMD EPYC, Intel Xeon).", "a batch of HSE06 single points in our DFT code, 4 runs (108 atoms): 88 to 253 s each on 16 vCPUs (AMD EPYC)."]}